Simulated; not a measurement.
{"formula": "Gd5Si3", "space_group": "P6_3/mcm", "property": "magnetic ground state among collinear orders", "method": {"name": "r²SCAN", "program": "dft", "known_error": "On compounds whose moments are Gd's in our tests, it told rightly whether a magnet has a net moment or is an antiferromagnet in 74 of 88, and gave a net moment to 14 of the 68 antiferromagnets. Its competing phases and elements may have used one too. Put on one zero, their energies agreed within 0.13 meV per atom in nine of ten, but about one magnetic run in fifty ended in another state."}, "notes": ["The moments are spins alone, and a site's is that within a sphere whose radius is about 0.4 of its atom's shortest bond.", "A label such as Gd1 counts that element's sites, in the structure's order.", "The polarisation is averaged over about 0.1 eV.", "A real form can lie above another if it is made at high pressure or temperature. DFT can also misrank two forms, as r²SCAN puts rutile above anatase, and hcp Co above bcc.", "r²SCAN can choose the wrong magnetic order in a metal."], "caution": "Some of these results are doubtful; see the notes after them.", "structure": {"cell": {"a": 8.615, "c": 6.364}, "sites": [["Gd", "4d", "1/3", "2/3", 0], ["Gd", "6g", 0.2614, 0, 0.25], ["Si", "6g", 0.6162, 0, 0.25]], "relaxed_in": "r²SCAN", "starting_structure": "a measured one from the Crystallography Open Database"}, "values": {"magnetic_order": "ferromagnetic", "kind_of_order_is_decided_in_this_method": true, "net_moment_μB_per_formula_unit": 38.01, "magnetisation_T": 2.17, "site_moments_μB": {"Gd1": 7.32, "Gd2": 7.23, "Si": -0.18}, "spin_polarisation_at_fermi_level_percent": 92, "list_of_orders": [{"order": "parallel spins", "energy_meV_per_magnetic_atom": 0}, {"order": "spins opposed in half of the Gd1–Gd1 pairs at 3.18 Å, 1/4 of the Gd1–Gd2 pairs at 3.60 Å and 1/3 of the Gd2–Gd2 pairs at 3.90 Å", "energy_meV_per_magnetic_atom": 48}, {"order": "spins opposed in none of the Gd1–Gd1 pairs at 3.18 Å, 1/3 of the Gd1–Gd2 pairs at 3.60 Å and 2/3 of the Gd2–Gd2 pairs at 3.90 Å", "energy_meV_per_magnetic_atom": 52}, {"order": "spins opposed in all of the Gd1–Gd1 pairs at 3.18 Å, half of the Gd1–Gd2 pairs at 3.60 Å and 2/3 of the Gd2–Gd2 pairs at 3.90 Å", "energy_meV_per_magnetic_atom": 83}]}, "ground_state": {"method": "r²SCAN", "program": "dft", "energy_above_hull_meV_per_atom": 8}, "notes_on_the_results": {"notes": ["By their coarse meshes of k-points, the list's energies can be several meV off.", "The crystal lies 8 meV per atom above another structure of this formula, one built by analogy with a form of Ce₅Si₃, in space group I4/mcm.", "This is the lowest state found from ten collinear starts. The list's distances and energies, per Gd, are from rougher runs with fewer k-points, on the structure relaxed from parallel spins. With the two compared states relaxed and with the full k-points, the best other state lies 34 meV per Gd higher. The list leaves out further states, from +91 up."]}}